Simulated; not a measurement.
{"formula": "HoIn3", "space_group": "Pm-3m", "property": "shifts of the vibrations at Γ with pressure", "method": {"name": "harmonic modes at Γ, from force constants by perturbation theory in r²SCAN, in cells with 2% less and more volume, with the shape and atoms relaxed", "program": "Our DFT code, with our own scripts for the modes and their slopes", "known_error": "In our only test on a metal, Sb, the slope was nearly twice the measured one, while in 14 insulators without moments, half of 62 measured slopes, all under 10 cm⁻¹ per GPa, were met within 0.4."}, "notes": ["A Grüneisen parameter is −d ln ν/d ln V, and a slope is that times the frequency over the bulk modulus, both at zero pressure and 0 K.", "In our tests, two codes' Grüneisen parameters differed by up to 0.15 for lines above 170 cm⁻¹, and mostly by up to 0.4 for those from 90 to 150, and none under 90 was compared. For a line near 90 cm⁻¹ that pressure softens fast, they were −5.9 and −4.4.", "In our tests on 20 non-magnetic metals in r²SCAN, 1.5 times the k-points along each axis changed the highest line's Grüneisen parameter by 3% or less in 18, and by 10 and 14% in the other two.", "The k-points can move a metal's low modes far: in our tests a denser mesh raised one by half in one metal, and made a large imaginary one real in another.", "Our tests of these vibrations against measurement had no crystal with a partly filled 4f shell in the core.", "The remaining notes are on the crystal's structure and ground state.", "Ho is calculated as trivalent, with its 4f electrons held in the core, so their moment and levels are left out. Its PAW file is pslibrary's, regenerated with an added f projector that was set by agreement with VASP."], "caution": "Some of these results are doubtful; see the notes after them.", "values": {"highest_mode_slope_cm-1_per_GPa": 4.4, "highest_mode_gruneisen_parameter": 1.9, "least_gruneisen_parameter_of_modes_from_50_cm-1": 1.9, "modes": [{"frequency_cm-1": 88, "symmetry": "T1u", "allowed_in": "infrared", "gruneisen_parameter": 2.0, "slope_cm-1_per_GPa": 2.9, "kinetic_energy_and_motion": "In 67%, Ho 33%"}, {"frequency_cm-1": 93, "symmetry": "T2u", "allowed_in": "neither Raman nor infrared", "gruneisen_parameter": 1.9, "slope_cm-1_per_GPa": 2.9, "kinetic_energy_and_motion": "In 100%"}, {"frequency_cm-1": 144, "symmetry": "T1u", "allowed_in": "infrared", "gruneisen_parameter": 1.9, "slope_cm-1_per_GPa": 4.4, "kinetic_energy_and_motion": "In 66%, Ho 34%"}], "bulk_modulus_GPa": 62}, "structure": {"cell": {"a": 4.589}, "sites": [["Ho", "1a", 0, 0, 0], ["In", "3c", 0, 0.5, 0.5]], "relaxed_in": "r²SCAN", "starting_structure": "a measured one from the Crystallography Open Database"}, "ground_state": {"method": "r²SCAN", "program": "our DFT code", "energy_above_hull_meV_per_atom": 0, "magnetic_order_without_4f_moments": "none"}, "notes_on_the_results": {"notes": ["If it's really a metal, free electrons largely hide the infrared lines.", "A separate calculation of its harmonic spectrum, by frozen waves, found no imaginary mode at its own wavevectors.", "The remaining notes are on the crystal's structure and ground state.", "Learned potentials relaxed some other structures of this formula and put them higher, and DFT didn't calculate them, so one may still be lower."]}, "run_times": {"this_property": ["Our DFT code, r²SCAN relaxation in a fixed cell, 3 runs (4 atoms, 2,000 k-points, 1 step): 17 to 22 s each on 4 vCPUs (Intel Xeon), summing to 60 s.", "Our DFT code, r²SCAN DFPT Γ-point phonons with their ground state, 3 runs (4 atoms, 2,000 k-points): 2.9 to 3.5 min each on 16 vCPUs (Intel Xeon), summing to 9.8 min.", "Together these used 2.7 vCPU-hours."]}}